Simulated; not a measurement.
{"property": "migration barrier, by several methods", "host": "SiO2", "host_structure": "α-quartz", "defect": "interstitial Ga", "charge": 3, "unpaired_electrons": 0, "definition": "The highest point of the lowest path that was found on which the guest can travel without end in at least one direction, counted from the defect's lowest form (a form is a relaxed local minimum), at a fixed charge and spin. As for diffusion in equilibrium, the path needn't pass through that form, though a guest that starts there has to get out of it first. The guest may take a host atom's site while that atom stays beside it (within 3.3 Å for the lowest form, unless the path has a lower one, and about 4.7 Å on the way, or 0.3 Å more in the larger cell). It leaves out the energy to form the defect, and any trapping at others. That path is r²SCAN's, for travel along [0 0 1]. A rough first look in r²SCAN tried the charges +3 and +1. This one was taken as the lowest of those over part of the gap. It needn't be the stable one at a given Fermi level.", "in_every_method": "The structures are r²SCAN's, in fixed supercells on the host's r²SCAN lattice, and the other methods' values are at those. A method shares the doubts of those that it builds on. There is no zero-point, thermal or spin–orbit term, and the two functionals have no added dispersion term. The values are for supercells with no spin polarisation, and a state with opposite moments on two parts of the defect can be lower. A charged cell has a uniform background, and no correction, which would nearly cancel in a barrier.", "check_against_measurements": "The only measured barriers of interstitials in oxides were of H, Li and He in TiO₂, SnO₂ and In₂O₃. The methods agreed far better with each other than with those. The search can miss a lower form or path, which no later method would mend, and a measured barrier can include trapping or be along a harder direction.", "methods": [{"method": "r²SCAN", "program": "dft", "how": "Plane-wave PAW DFT, on the host's r²SCAN lattice, with the supercell fixed and all atoms free. Forms were relaxed from many starts and joined by climbing-image elastic bands, in r²SCAN at 420 eV, in 72 sites with one mean-value k-point. The search then went on from its low forms and hops in 243 sites with the Γ point. In all it took 72 relaxations and 34 bands in r²SCAN. r²SCAN's barrier is from single points on the deciding structures, at 520 eV with one mean-value k-point. Those runs were made earlier, and aren't among the times below.", "known_error": "It missed 5 measured barriers in oxides by 0.42 eV on average (at worst 1.16 too low).", "barrier_eV": 0.11}, {"method": "HSE06", "program": "dft", "how": "r²SCAN's value, plus the change from r²SCAN to HSE06 in self-consistent single points, in 72 sites at 520 eV with one mean-value k-point.", "known_error": "It missed 5 measured barriers in oxides by 0.44 eV on average (at worst 1.17 too low).", "barrier_eV": 0.13}, {"method": "RPA+ on r²SCAN's orbitals", "program": "dft", "how": "r²SCAN's value, plus the change from r²SCAN to exact exchange with random-phase correlation and a local short-range correction, evaluated once on r²SCAN's orbitals. That is for the whole cell of 72 sites at 500 eV, without the cores' correlation, at the one k-point (½, ½, 0).", "known_error": "It missed 5 measured barriers in oxides by 0.47 eV on average (at worst 1.16 too low). Another k-point moved its change by up to 0.24 eV in a test with a small gap, and by 0.03 or less in four others.", "barrier_eV": 0.17, "each_run_with_its_scf": ["6.9 minutes on 32 vCPUs, with 14 GiB", "6.9 minutes on 32 vCPUs, with 14 GiB"]}, {"method": "RPA+ on HSE06's orbitals", "program": "dft", "how": "HSE06's value, plus the change from HSE06 to exact exchange with random-phase correlation and a local short-range correction, evaluated once on HSE06's orbitals. That is for the whole cell of 72 sites at 500 eV, without the cores' correlation, at the one k-point (½, ½, 0).", "known_error": "It missed 5 measured barriers in oxides by 0.47 eV on average (at worst 1.16 too low). Other k-points moved its change by up to 0.05 eV in five hops in Si and Ge.", "barrier_eV": 0.17, "each_run_with_its_scf": ["10.3 minutes on 32 vCPUs, with 18 GiB", "9.2 minutes on 32 vCPUs, with 18 GiB"]}, {"method": "CCSD(T) embedded in RPA+", "program": "dft", "how": "The value in RPA+ on HSE06's orbitals, plus the change when coupled cluster with singles, doubles and perturbative triples replaces it for 58 electrons on and around 1 Ga, 6 O and 2 Si, in the same cell and at the same k-point. It keeps about 8 to 11 virtual natural orbitals for each occupied one, with an MP2 correction for more. The rest of the crystal stays in RPA+.", "known_error": "It missed 5 measured barriers in oxides by 0.46 eV on average (at worst 1.13 too low). A larger region or more virtual orbitals moved it by up to 0.03 eV in five simple closed-shell hops.", "barrier_eV": 0.18, "each_run_with_its_scf_and_rpa": ["24.9 minutes on 32 vCPUs, with 36 GiB", "24.6 minutes on 32 vCPUs, with 36 GiB"]}], "warnings_in_those_runs": {"correlation_precision": "With these settings, the correlated method runs partly below double precision."}, "structures": {"about": "r²SCAN's places in the smaller cell, in Å, of the atoms near the change, at the minimum and then at the saddle, where like atoms are paired by nearness. The saddle needn't lie beside the minimum, so the arrows needn't show a single hop, and an atom's periodic image may be nearer to the guest than the place that is shown. A star marks CCSD(T)'s region.", "unit_cell_ang": [[4.921, 0.0, 0.0], [-2.46, 4.262, 0.0], [0.0, 0.0, 5.416]], "supercell_ang": [[9.842, 0.0, 0.0], [-4.921, 8.523, 0.0], [0.0, 0.0, 10.833]], "atoms": ["Ga* 0.00 0.00 0.00 → 0.03 -0.14 -0.81", "O* -1.67 0.52 -2.95 → -1.34 0.59 -2.58", "Si* -2.69 -0.07 -1.87 → -2.69 -0.05 -1.86", "Si* -1.16 1.91 -3.63 → -1.03 1.94 -3.55", "O* -1.60 -0.72 -0.65 → -1.73 -0.83 -0.66", "O* 0.17 -1.74 0.65 → 0.20 -1.73 0.48", "O* 0.15 1.58 1.01 → 0.04 1.35 0.73", "O* 1.29 0.92 -1.01 → 1.48 1.04 -1.16", "O* 1.28 -1.23 -2.38 → 1.29 -1.11 -2.26", "O -1.13 2.98 -2.42 → -1.08 3.13 -2.46", "O 0.32 1.67 -4.21 → 0.44 1.68 -4.12", "Si -1.32 -2.28 0.00 → -1.35 -2.30 0.11", "Si 1.34 2.32 0.00 → 1.28 2.25 0.03", "O -3.54 -1.31 -2.38 → -3.52 -1.11 -2.67", "O -3.55 1.02 -1.10 → -3.59 1.05 -1.17", "O -2.16 2.40 -4.79 → -2.08 2.22 -4.72", "Si 2.36 -0.15 -1.88 → 2.54 -0.05 -1.92", "O -1.70 0.49 2.38 → -1.77 0.38 2.32", "Si -1.31 1.96 1.88 → -1.28 1.79 1.74", "Si 1.28 -2.36 1.87 → 1.26 -2.25 1.74"]}, "run_times": ["r²SCAN single point, in the DFT code, 2 runs (73 atoms): 7 s each on 16 vCPUs (AMD EPYC).", "HSE06 single point, in the DFT code, 2 runs (73 atoms): 20 s each on 16 vCPUs (AMD EPYC).", "RPA+ single point on r²SCAN's orbitals, in the DFT code, 2 runs (73 atoms): 413 to 417 s each on 32 vCPUs (AMD EPYC).", "RPA+ single point on HSE06's orbitals, in the DFT code, 2 runs (73 atoms): 551 to 622 s each on 32 vCPUs (AMD EPYC).", "CCSD(T) within RPA+ single point on HSE06's orbitals, in the DFT code, 2 runs (73 atoms): 1,476 to 1,496 s each on 32 vCPUs (AMD EPYC)."]}